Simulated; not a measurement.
{"formula": "La2PdAu3As4", "space_group": "P-4m2", "property": "electric field gradients and quadrupole couplings", "method": {"name": "r²SCAN", "program": "dft", "known_error": "These runs use's own PAW data, which differ from the ground state's."}, "notes": ["The gradients are for atoms at rest. Vzz is the tensor's principal value of largest size. A coupling is the size of eQVzz/h, for the isotope's tabulated quadrupole moment Q (Stone, IAEA, INDC(NDS)-0833, 2021). A site's number counts its element's sites in the structure's order.", "Spin–orbit coupling is left out, which can move the gradients at and beside Au. In our tests it moved some heavy elements' by next to nothing, and Bi's in Bi₂Se₃ by over half."], "caution": "Some of these results are doubtful; see the notes after them.", "values": {"sites": {"La": {"Vzz_1e21_V_per_m2": 0.73, "asymmetry": 0.32, "isotope": "139La", "quadrupole_coupling_size_MHz": 3.64, "highest_NQR_line_MHz": 0.773}, "Pd": {"Vzz_1e21_V_per_m2": null}, "Au1": {"Vzz_1e21_V_per_m2": -4.04, "asymmetry": 0.0, "Vzz_axis": "along c", "isotope": "197Au", "quadrupole_coupling_size_MHz": 53.4, "highest_NQR_line_MHz": 26.7}, "Au2": {"Vzz_1e21_V_per_m2": -6.88, "asymmetry": 0.08, "Vzz_axis": "along c (towards a neighbouring As)", "isotope": "197Au", "quadrupole_coupling_size_MHz": 91.0, "highest_NQR_line_MHz": 45.6}, "As1": {"Vzz_1e21_V_per_m2": -11.9, "asymmetry": 0.0, "isotope": "75As", "quadrupole_coupling_size_MHz": 89.6, "highest_NQR_line_MHz": 44.8}, "As2": {"Vzz_1e21_V_per_m2": -13.0, "asymmetry": 0.0, "isotope": "75As", "quadrupole_coupling_size_MHz": 98.0, "highest_NQR_line_MHz": 49.0}, "As3": {"Vzz_1e21_V_per_m2": -7.76, "asymmetry": 0.11, "isotope": "75As", "quadrupole_coupling_size_MHz": 58.3, "highest_NQR_line_MHz": 29.2}}}, "structure": {"cell": {"a": 4.564, "c": 10.239}, "sites": [["La", "2g", 0, 0.5, 0.2437], ["Pd", "1a", 0, 0, 0], ["Au", "1b", 0.5, 0.5, 0], ["Au", "2g", 0, 0.5, 0.6296], ["As", "1c", 0.5, 0.5, 0.5], ["As", "1d", 0, 0, 0.5], ["As", "2g", 0, 0.5, 0.8732]], "relaxed_in": "r²SCAN", "starting_structure": "a calculated one from the Alexandria database"}, "ground_state": {"method": "r²SCAN", "program": "dft", "energy_above_hull_meV_per_atom": 125, "magnetic_order": "none"}, "notes_on_the_results": {"notes": ["In 10²¹ V/m², Vzz comes out as −0.54 (asymmetry 0.00) at Pd. That isn't given as a value, since it's what is left of large parts that cancel, on which our codes have disagreed.", "By Löwdin's projections in the DFT code, Au1's d orbitals hold 9.61 electrons, and dxy + dx²−y² − (dxz + dyz)/2 − dz² is +0.02, with z along the axis of Vzz; Au2's d orbitals hold 9.56 electrons, and dxy + dx²−y² − (dxz + dyz)/2 − dz² is +0.02, with z along the axis of Vzz. These counts move charge from anions to cations, so they compare only between sites with like neighbours, and to about 0.03 electron. A positive imbalance makes Vzz more positive, but uneven p orbitals, which aren't counted, often outweigh it.", "The gradient at Au1 and Au2 is less sure than the known error says. Those of linear gold(I) were 11 to 38% too small, and those of square-planar gold(III) up to 1.9 mm/s off, most of all where the measured one is near zero.", "At La, As1, As2 and As3, a coarser mesh of k-points may change the gradient by up to a quarter, or by 0.04 × 10²¹ V/m² where it is small."]}, "run_times": {"this_property": ["r²SCAN single point with electric field gradients (10 atoms, 1,960 k-points): 2.3 min on 4 vCPUs (Intel Xeon).", "r²SCAN single point with electric field gradients on a coarser k-mesh as a check (10 atoms, 968 k-points): 60 s on 4 vCPUs (Intel Xeon).", "r²SCAN single point (10 atoms, 432 k-points): 59 s on 4 vCPUs (Intel Xeon).", "Together these used 17 vCPU-minutes."]}}